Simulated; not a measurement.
{"formula": "RaSrPo2", "space_group": "R-3m", "property": "relaxed structure and formation energy", "method": {"name": "r²SCAN+rVV10", "program": "our DFT code", "known_error": "On compounds with a large volume per atom in our tests, it missed measured formation enthalpies by 0.06 eV per atom and volumes by 1.7% on average."}, "notes": ["A learned potential took the relaxation's first steps, and DFT finished it. No distortion of lower symmetry was looked for, except any that an order of spins or orbitals brings, so the crystal may be unstable against one.", "The values with spin–orbit coupling rest on a further run, with no atom moved. All the others leave it out. In our tests on six compounds, our DFT code and VASP differed by 0.01 eV per atom on average in the coupling's effect on the formation energy.", "The hull is built from a list of measured and predicted phases of these elements, in the same method. Most of those were relaxed by a learned potential and then loosely by DFT, which in a few left the potential's cell as it was.", "Without spin–orbit coupling, which lowers free atoms of Tl, Pb, Bi and Po, the cohesive energy is too high.", "The density takes Po's mass number as 209.", "Our list of phases has no other structure of this formula, so none was compared.", "Nearly all the compounds of Po and Ra from which the hull is built are copies of like elements' compounds, so a missing competing phase is likelier than usual.", "Polonium and radium have no stable isotopes, so this crystal is radioactive.", "Without spin–orbit coupling, the gap in r²SCAN+rVV10 of a compound of Pb, Bi or Po can be far wider than the real one, as it is in PbTe and Bi₂Te₃.", "With spin–orbit coupling a gap in r²SCAN+rVV10 is usually too narrow, so it needn't be nearer the real one than the gap without."], "values": {"formation_energy_eV_per_atom": -1.747, "energy_above_hull_meV_per_atom": 13, "cohesive_energy_eV_per_atom": 3.87, "band_gap_eV": 1.88, "gap_is_direct": false, "least_direct_gap_eV": 2.12, "density_g_per_cm3": 6.85, "volume_Å3_per_atom": 44.36, "magnetic_order": "none", "formation_energy_with_spin_orbit_eV_per_atom": -1.648, "band_gap_with_spin_orbit_eV": 1.16, "least_direct_gap_with_spin_orbit_eV": 1.41, "dimensions_of_bonding": 3, "is_polar": false, "nearest_neighbours_Å": {"Sr–Po": 3.45, "Ra–Po": 3.64}, "neighbours": {"Ra": "6 Po at 3.64 Å [octahedron, angles 87 to 93°]", "Sr": "6 Po at 3.45 Å [octahedron]", "Po": "3 Sr at 3.45 Å and 3 Ra at 3.64 Å"}, "lowest_mixture_of_other_formulas": [{"formula": "RaPo", "space_group": "Fm-3m", "share_of_atoms": 0.5, "formation_energy_eV_per_atom": -1.755, "structure_is_by_analogy": true}, {"formula": "SrPo", "space_group": "Fm-3m", "share_of_atoms": 0.5, "formation_energy_eV_per_atom": -1.764}], "energy_above_that_mixture_meV_per_atom": 13}, "structure": {"cell": {"a": 5.001, "c": 24.578}, "sites": [["Ra", "3a", 0, 0, 0], ["Sr", "3b", 0, 0, 0.5], ["Po", "6c", 0, 0, 0.2434]], "relaxed_in": "r²SCAN+rVV10", "before_relaxation": {"source": "a guess, made by putting other elements into another crystal's structure, with its cell estimated from like compounds, by learned potentials and a fit to DFT's volumes", "space_group": "R-3m", "cell": {"a": 5.036, "c": 24.309}, "sites": [["Ra", "3a", 0, 0, 0], ["Sr", "3b", 0, 0, 0.5], ["Po", "6c", 0, 0, 0.2415]]}}, "notes_on_the_results": {"notes": ["The formation energy is relative to bcc Ra, fcc Sr (ferromagnetic in r²SCAN+rVV10, unlike the real metal; the moments lower that metal by about 8 meV per Sr atom) and simple cubic Po.", "The relaxed crystal is itself among the listed phases, one built by analogy with a form of BaSrTe₂.", "No moments survive from a start with parallel spins.", "The band gap is indirect, from Γ to the zone-boundary point k = (0, 0.5, 1). The least direct gap lies at Γ. Here k is in the reciprocal axes of the conventional cell."]}, "run_times": {"relaxation_and_ground_state": ["The learned potential PET-MAD, first guess at the structure, which DFT may not use (4 atoms): 9 s on 4 vCPUs (Intel Xeon).", "Our DFT code, r²SCAN+rVV10 single point, 2 runs (4 atoms): 14 s (32 k-points) and 23 s (64 k-points, spin-polarised) on 4 vCPUs (Intel Xeon).", "Our DFT code, r²SCAN+rVV10 relaxation, 2 runs (4 atoms): 58 s (256 k-points, 3 steps) and 2.4 min (64 k-points, 13 steps) on 4 vCPUs (Intel Xeon).", "Our DFT code, r²SCAN+rVV10 single point with band energies, 2 runs (4 atoms, 64 k-points): 17 s (bands at 8 k-points) and 23 s (bands at 35 k-points) on 4 vCPUs (Intel Xeon).", "Our DFT code, r²SCAN+rVV10+SOC single point with band energies (4 atoms, 32 k-points, bands at 9 k-points): 63 s on 4 vCPUs (Intel Xeon).", "Our DFT code, r²SCAN+rVV10+SOC single point with band energies (4 atoms, 32 k-points, with a search for the band edges over many further k-points): 30 s on 16 vCPUs (AMD EPYC).", "Together these used 32 vCPU-minutes."]}}